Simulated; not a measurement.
{"formula": "La2O2(SO4)", "space_group": "C2/c", "property": "relaxed structure and ground state", "method": {"name": "LDA", "program": "dft", "in_general": "The crystal is relaxed with density functional theory in a plane-wave PAW code, using LDA, the local density approximation, with spin. DFT starts from a learned potential's guess (PET-MAD or PET-OMat) where that lies near the starting structure, and from the starting structure too where the guess goes far. A few collinear magnetic orders are tried wherever a moment survives, and the relaxation keeps the starting symmetry unless such an order lowers it. All this is at 0 K, for perfectly ordered crystals, without zero-point energy, spin–orbit coupling, a Hubbard U or long-range dispersion forces.", "caveats": ["Its PAW files were made for PBE, and in tests two programs' LDA formation energies typically differed by 0.01 eV per atom, and by 0.02 in oxides."]}, "structure": {"cell": {"a": 14.198, "b": 4.21, "c": 8.218, "beta": 106.9}, "sites": [["La", "8f", 0.1665, 0.0066, 0.0834], ["S", "4e", 0, 0.4467, 0.25], ["O", "8f", 0.0012, 0.2395, 0.3968], ["O", "8f", 0.0899, 0.3573, 0.7933], ["O", "8f", 0.2468, 0.4871, 0.6233]], "relaxed_in": "LDA", "starting_structure": "a calculated one from the Materials Project", "before_relaxation": {"space_group": "C2/c", "cell": {"a": 14.371, "b": 4.28, "c": 8.373, "beta": 107.07}, "sites": [["La", "8f", 0.1673, 0.0059, 0.0836], ["S", "4e", 0, 0.442, 0.25], ["O", "8f", 0.0009, 0.2387, 0.3939], ["O", "8f", 0.0887, 0.3661, 0.7932], ["O", "8f", 0.2473, 0.4868, 0.6236]]}}, "values": {"volume_Å3_per_atom": 13.05, "density_g_per_cm3": 5.74, "formation_energy_eV_per_atom": -3.073, "band_gap_eV": 4.71, "least_direct_gap_eV": 4.92, "magnetic_order": "none"}, "notes_on_the_results": {"notes": ["Relaxed La₂O₂(SO₄): space group C2/c, 18 atoms in the primitive cell, 13.05 Å³ per atom, 5.74 g/cm³", "Neighbours: La has 8 O at 2.35 to 2.76 Å [1 more O at 3.36 Å]. S has 4 O (2 at 1.47 and 2 at 1.48 Å). O1 has 1 S at 1.48 Å and 2 La at 2.62 Å. O2 has 1 S at 1.47 Å and 2 La at 2.75 and 2.76 Å. O3 has 4 La (1 at 2.35, 2 at 2.37 and 1 at 2.39 Å). The shortest La–La distance is 3.69 Å.", "Formation energy: −3.073 eV per atom, from double hcp La (space group P6_3/mmc), orthorhombic S₈ (space group Fddd) and O₂ molecules.", "Magnetism: no moments survive from a start with parallel spins.", "Band gap (LDA): 4.71 eV, indirect, from a point near k = (0.24, 0.29, −0.4) to Γ. The least direct gap is 4.92 eV, at Γ. Here k is in the reciprocal axes of the conventional cell."]}, "run_times": {"this_calculation": ["LDA single point, 2 runs (18 atoms): 31 s (36 k-points, spin-polarised) and 48 s (200 k-points) on 4 vCPUs (Intel Xeon).", "LDA relaxation (18 atoms, 36 k-points, 7 steps): 28 s on 4 vCPUs (Intel Xeon).", "LDA single point with band energies (18 atoms, 36 k-points, bands at 99 k-points): 8 s on 16 vCPUs (AMD EPYC).", "LDA single point with band energies (18 atoms, 36 k-points, bands at 20 k-points): 24 s on 4 vCPUs (Intel Xeon).", "Together these used 11 vCPU-minutes."]}}